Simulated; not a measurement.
{"formula": "BaLaZnNbO6", "space_group": "P1", "property": "refractive index and optical absorption", "method": {"name": "r²SCAN by independent particles, moved to HSE06's gap, without excitons, local fields, phonons or spin–orbit coupling", "program": "dft", "known_error": "In our tests on 54 crystals with direct gaps over 1.2 eV, it missed the refractive index measured below the gap by 3% on average, while Abbe numbers were about a quarter too high, and absorption near the edge was often only half the measured."}, "notes": ["r²SCAN misplaces the f levels of La, so the transitions from or to them are unreliable.", "The onsets share the error of HSE06's gap. In our tests on 35 oxides of early transition metals to which it gave over 4 eV, HSE06's gap was always wider than the measured one, mostly an edge of absorption, by 1.0 eV on average.", "Coordinates of k are in the reciprocal axes of the conventional cell.", "The remaining notes are on the crystal's structure and ground state.", "In a wide-gap oxide of Ti, V, Nb, Ta, Mo or W, the gap in r²SCAN is typically 0 to 15% below the measured edge of absorption, by our tests."], "values": {"refractive_index_at_long_wavelengths": 2.13, "electronic_permittivity": 4.52, "refractive_index_at_589_nm": 2.18, "refractive_index_at_589_nm_by_polarisation": {"at 28° from c": 2.16, "at 15° from b": 2.17, "at 24° from a": 2.19}, "birefringence_at_long_wavelengths": 0.026, "birefringence_at_589_nm": 0.027, "abbe_number": 32, "onset_of_direct_absorption_at_1_per_μm_eV": 4.92, "onset_above_band_gap_eV": 0.07, "onset_of_direct_absorption_at_10_per_μm_eV": 5.25, "direct_absorption_at_589_nm_per_μm": 0, "efficiency_of_an_ideal_solar_cell_0.5_μm_thick_by_direct_absorption_percent": 0.0}, "structure": {"cell": {"a": 5.718, "b": 5.698, "c": 5.699, "alpha": 90.37, "beta": 119.58, "gamma": 119.59}, "sites": [["Ba", "1a", 0, 0, 0], ["La", "1a", 0.0017, 0.5115, 0.4882], ["Zn", "1a", 0.501, 0.252, 0.7488], ["Nb", "1a", 0.5011, 0.7489, 0.2511], ["O", "1a", 0.0156, 0.5226, 0.0445], ["O", "1a", 0.464, 0.537, 0.5268], ["O", "1a", 0.4663, 0.9262, 0.951], ["O", "1a", 0.5001, 0.4632, 0.0548], ["O", "1a", 0.5777, 0.079, 0.4828], ["O", "1a", 0.9879, 0.955, 0.4862]], "relaxed_in": "r²SCAN", "starting_structure": "a calculated one from the Alexandria database"}, "ground_state": {"method": "r²SCAN", "program": "dft", "energy_above_hull_meV_per_atom": 42, "magnetic_order": "none"}, "notes_on_the_results": {"notes": ["Every transition is moved up by 1.20 eV, which makes the least direct gap 4.88 eV, as in HSE06. The band gap in HSE06 is 4.85 eV, and without phonons nothing is absorbed between the two.", "The transition across r²SCAN's least direct gap, at the zone-boundary point k = (0.5, 0, −0.5), is weak: its Kane energy 2|p|²/m is 0.25 eV, as a mean over polarisations. The first transition at that point whose mean Kane energy is 1 eV or more lies 1.36 eV higher.", "Some polarisation reaches 1 per μm at 4.89 eV, and at 5.05 eV all of them do, a spread of 0.16 eV. The first polarisation lies at 50° from c and the last at 52° from a, 79° apart.", "Up to 12 eV, the mean ε₂, smoothed by 0.1 eV, has peaks of 7.3 at 6.6 eV, 5.7 at 8.8 eV and 5.5 at 10.7 eV."]}, "run_times": {"this_property": ["HSE06 single point with band energies (10 atoms, 48 k-points, bands at 7 k-points): 18 s on 16 vCPUs (AMD EPYC).", "r²SCAN single point with independent-particle optics (10 atoms, 5×5×5 k-mesh, 93 bands, k·p interpolation between the k-points): 89 s on 4 vCPUs (AMD EPYC).", "r²SCAN single point with independent-particle optics (10 atoms, 5×5×5 k-mesh, 1 k-point for the optics, 40 empty bands): 43 s on 4 vCPUs (AMD EPYC).", "Together these used 14 vCPU-minutes."]}}